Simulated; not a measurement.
{"formula": "EuCuSb", "space_group": "P6_3/mmc", "property": "phonon-limited electrical resistivity", "method": {"name": "Harmonic phonons and their coupling to each spin's electrons by linear response in PBEsol, without spin–orbit coupling, and then the Boltzmann equation with the spins held in the ground state's order, whose result our own script scales to the converged plasma energies", "program": "dft", "known_error": "It leaves out magnons and disorder of the spins, and in our tests it gave 0.24 to 0.79 times the measured resistivities of seven magnets that are ordered at 300 K, and Fe's current a polarisation of 21%, against 77% measured in a film (arXiv:2412.20531), but no crystal in those tests has f electrons among its bands."}, "notes": ["The mesh of phonons stands for a supercell 13 Å wide.", "Magnons and disorder of the spins are left out. They add to the resistivity and mix the two spins' currents, the more so the nearer the ordering temperature is, which isn't calculated here. PBEsol treats the f electrons of Eu as ordinary band electrons, which is wrong where they are nearly localised.", "A magnet's phonons are interpolated plainly, with no correction from the mesh for the Fermi surface, which can put λ a fifth or more off.", "These numbers are for spins that are held in order, which can itself make directions differ. If the real crystal orders only below 300 K, or not at all, then at 300 K its current isn't polarised, and any disordered moments may scatter more than the phonons do.", "It's in PBEsol since we don't run r²SCAN's linear response on magnets.", "The remaining notes are on the crystal's structure and ground state.", "r²SCAN puts Eu's filled 4f levels too high, which narrows the gap of a compound of divalent Eu or closes it, and its volume can be 5% too small.", "r²SCAN can choose the wrong magnetic order in a metal."], "caution": "Some of these results are doubtful; see the notes after them.", "values": {"resistivity_300K_microohm_cm": 34, "resistivity_by_axis_300K_microohm_cm": {"a": 26, "c": 97}, "current_weighted_mean_free_path_300K_nm": null, "size_of_the_currents_spin_polarisation_percent": null, "carriers_by_spin": {"majority": {"plasma_energy_eV": 1.7, "states_at_fermi_level_per_eV_per_atom": 0.37, "electron_phonon_coupling_lambda": 0.21, "transport_electron_phonon_coupling": 0.22}, "minority": {"plasma_energy_eV": 0.6, "states_at_fermi_level_per_eV_per_atom": 0.008, "electron_phonon_coupling_lambda": 0.016, "transport_electron_phonon_coupling": 0.016}}}, "structure": {"cell": {"a": 4.464, "c": 8.569}, "sites": [["Eu", "2a", 0, 0, 0], ["Cu", "2c", "1/3", "2/3", 0.25], ["Sb", "2d", "1/3", "2/3", 0.75]], "relaxed_in": "r²SCAN", "starting_structure": "a calculated one from the Materials Project"}, "measured": ["The measured Néel temperature of its Eu atoms is 8.5 K, from magnetic susceptibility and resistivity, on a single crystal (Takahashi et al., arXiv:2010.06841, 2020)."], "ground_state": {"method": "r²SCAN", "program": "dft", "energy_above_hull_meV_per_atom": 0, "magnetic_order": "ferromagnetic"}, "notes_on_the_results": {"notes": ["The values aren't for the structure given, but for the one to which it relaxes again in PBEsol, where its volume is 5.8% smaller and its cell's proportions change by 3%. The moments within its atoms' spheres are 2% below the ground state's, and its net moment is 7.01 μB per formula unit, against the ground state's 7.01.", "The resistivity that is given without an axis is the inverse of the conductivity's mean over directions, any mean free path is a mean too, and each plasma energy a root mean square. The mean free path, weighted by the current, comes out at 92.7 nm.", "The current is shared between the spins by Ziman's formula, as if only phonons scattered, and no collision flipped a spin. Its polarisation is then −21% in the mean over directions, and runs from −26% to +13% with the direction.", "One spin has only small pockets, whose carriers have few states of that spin to scatter to. By Ziman's formula they carry 61% of the current and give 98% of the mean free path, and the other spin's own path is 4.99 nm. Such pockets depend much on the functional, and collisions that flip a spin would shorten their carriers' paths most. The resistivity rests on them too, and may be far too low. So the mean free path and the polarisation aren't among the values.", "Any mean free path isn't scaled to the converged plasma energies, and its convergence wasn't checked. With an eighth of the points on the mesh for the Fermi surface, the resistivity differs by up to 10%. For a spin that carries much of the current, the density of states on the mesh for the Fermi surface is 4% below the converged one, so λ is probably about as much too low. The phonons' own mesh wasn't refined. At q = (0.5, 0, 0) and q = (0.5, 0, 0.5) in the reciprocal axes of the cell that is given, where a distortion would double the primitive cell, the phonons are merely interpolated, so an instability there could be missed.", "The remaining notes are on the crystal's structure and ground state.", "Spin–orbit coupling takes the ground state's density of states at the Fermi level from 0.26 to 0.55 per eV per atom. So large a change may come from a sharp peak, and is then unreliable."]}, "run_times": {"this_property": ["PBEsol single point, 2 runs (6 atoms, spin-polarised): 10 s (75 k-points) and 19 s (726 k-points) on 4 vCPUs (AMD EPYC).", "PBEsol relaxation (6 atoms, 405 k-points, spin-polarised, 5 steps): 21 s on 4 vCPUs (AMD EPYC).", "PBEsol DFPT electron–phonon coupling with its ground state and Boltzmann resistivity (6 atoms, 486 k-points, 18-point q-mesh, 3,888-point fine k- and q-mesh, spin-polarised): 13 min on 60 vCPUs (AMD EPYC).", "Together these used 13 vCPU-hours."]}}